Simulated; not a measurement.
{"formula": "NaLiAl2Te4", "space_group": "I-4", "property": "spin–orbit splittings at the band edges", "method": {"name": "r²SCAN with spin–orbit coupling", "program": "dft", "known_error": "In our tests on 11 semiconductors with no atom heavier than tellurium, r²SCAN's split-off energies were typically 5% under the measured ones (in Carrier and Wei, arXiv:cond-mat/0403409), while its gaps are usually too narrow, and its spin splittings have had only one test against measurement (Sakano et al., arXiv:1205.3005)."}, "notes": ["The bands, and so the gap, were made self-consistent with spin–orbit coupling, with no atom moved.", "Coordinates of k are in the reciprocal axes of the conventional cell.", "The remaining notes are on the crystal's structure and ground state.", "The gap in r²SCAN+rVV10 is typically 20 to 30% too narrow, by our tests.", "With spin–orbit coupling a gap in r²SCAN+rVV10 is usually too narrow, so it needn't be nearer the real one than the gap without."], "structure": {"cell": {"a": 6.75, "c": 11.151}, "sites": [["Na", "2a", 0, 0, 0], ["Li", "2c", 0, 0.5, 0.25], ["Al", "2b", 0, 0, 0.5], ["Al", "2d", 0, 0.5, 0.75], ["Te", "8g", 0.2123, 0.2387, 0.632]], "relaxed_in": "r²SCAN+rVV10", "starting_structure": "a calculated one from the Open Quantum Materials Database"}, "values": {"r²SCAN_gap_without_the_coupling_eV": 2.86, "r²SCAN_gap_with_the_coupling_eV": 2.67, "valence_top_at": "near k = (0.02, 0, 0)", "conduction_bottom_at": "Γ", "valence_split_off_energy_eV": 0.79, "valence_spin_splitting_meV": 7, "valence_spin_splitting_coefficient_α_eV_Å": 0.19, "conduction_spin_splitting_meV": 0, "conduction_spin_splitting_coefficient_α_eV_Å": "under 0.05"}, "ground_state": {"method": "r²SCAN+rVV10", "program": "dft", "energy_above_hull_meV_per_atom": 21, "magnetic_order": "none"}, "notes_on_the_results": {"notes": ["Without the coupling, the valence edge at Γ has three levels within 259 meV. With it, the second pair of levels there lies 199 meV lower than the first, and the third 914 meV lower. That fits one threefold level which the crystal field has split, with a split-off energy of 789 meV, though the levels' orbitals weren't examined.", "Without the coupling, the conduction edge isn't a threefold level that lies clear of the other bands, so it gets no split-off energy.", "Spins at the valence edge: the band's two branches lie 7.4 meV apart. The edge lies 0.019 Å⁻¹ from Γ, where time reversal makes them meet, and 1.5 meV higher than the band there. Near Γ they part by 2αk, with a linear coefficient α of 0.19 eV Å across [0 0 1] and next to nothing along it. The spins turn the opposite way to k as k goes round the point, in Dresselhaus's pattern. Their component along any one axis makes up at most 50% of their squared length, with each direction of k weighted by its splitting squared. Rashba's pattern makes up 0% of the spins' squared length, with the same weights.", "Spins at the conduction edge: the band's two branches lie within 1 meV of each other. Near Γ they have no splitting that is linear in k, or one with a coefficient under 0.05 eV Å. The fit gives about 0.009, which is too small to be resolved here."]}, "run_times": {"this_property": ["r²SCAN single point, 2 runs (8 atoms): 6 s (32 k-points) and 9 s (144 k-points) on 4 vCPUs (Intel Xeon).", "r²SCAN single point with band energies, 2 runs (8 atoms, 32 k-points): 11 s (bands at 22 k-points) and 16 s (bands at 53 k-points) on 4 vCPUs (Intel Xeon).", "r²SCAN+SOC single point with band energies (8 atoms, 32 k-points, with a search for the band edges over many further k-points): 10 s on 16 vCPUs (AMD EPYC).", "Together these used 5.5 vCPU-minutes."]}}